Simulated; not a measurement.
{"formula": "La2Ag2O2TeSe", "space_group": "P4mm", "property": "point defect", "of": {"defect": "Mn on La's site", "site_is_one_of": [["La", "1a", 0, 0, 0.3555], ["La", "1b", 0.5, 0.5, 0.5995]]}, "method": {"name": "r²SCAN supercell at one k-point, searched from several starting structures in PBEsol, corrected for its size, and set against HSE06's band edges", "program": "VASP 6.6.1, with our DFT code for the band edges and the permittivity, and pydefect 0.10.1 for the correction", "known_error": "Twenty-nine levels of Ti to Cu, nearly all in tetrahedral semiconductors, were 0.2 eV from measured ones on average, but both in gaps of over 3.5 eV were 0.8 too high; formation energies were 0.5 eV off for Schottky and Frenkel pairs, nearly all in halides, and a like calculation of neutral oxygen vacancies was 0.8 eV off."}, "notes": ["Charges from +4 to −2 were calculated, in a supercell of 64 atoms whose images lie 11.8 Å apart. There, at one mean-value k-point, away from Γ, VASP relaxed 40 defect structures with PBEsol, and then, with r²SCAN, the best at each charge that the defect held. A relaxation stops, often at its first step in the second functional, once it is predicted to gain under 4 meV more in the first or 8 meV in the second, and that gain is counted. One that runs out of steps may have up to 50 meV left. The size correction (after Kumagai and Oba) uses a static permittivity of 17 to 23 by axis.", "The band edges are HSE06's, by our DFT code, 2.0 eV apart. Aligned by the mean electrostatic potential, HSE06's valence-band top lies 0.32 eV below r²SCAN's, and its conduction-band bottom 0.10 eV above r²SCAN's, whose gap is 1.62 eV with the supercell's settings. These values leave out spin–orbit coupling, which narrows the ground state's gap by 0.19 eV. Unless it is said below, a deep level stays put while those edges move, so its depth changes by that edge's shift.", "Only the nearest neighbours are listed, so longer bonds may be left out.", "The remaining notes are on the crystal's structure and ground state.", "r²SCAN puts Cu's and Ag's filled d levels too high, so such a compound's gap is typically 0.6 to 1.1 eV too narrow, and can close.", "With spin–orbit coupling a gap in r²SCAN is usually too narrow, so it needn't be nearer the real one than the gap without."], "caution": "Some of these results are doubtful; see the notes after them.", "structure": {"cell": {"a": 4.183, "c": 9.701}, "sites": [["Ag", "2c", 0.5, 0, 0], ["La", "1a", 0, 0, 0.3555], ["La", "1b", 0.5, 0.5, 0.5995], ["O", "2c", 0.5, 0, 0.4788], ["Te", "1a", 0, 0, 0.7943], ["Se", "1b", 0.5, 0.5, 0.1888]], "relaxed_in": "r²SCAN", "starting_structure": "a calculated one from the Open Quantum Materials Database"}, "values": {"stable_charges": null, "transition_levels": null, "formation_energy_with_fermi_level_at_valence_band_top_eV": null, "formation_energy_with_fermi_level_in_mid_gap_eV": null}, "ground_state": {"method": "r²SCAN", "program": "our DFT code", "energy_above_hull_meV_per_atom": 3, "magnetic_order": "none"}, "notes_on_the_results": {"notes": ["The defect's levels aren't settled, since at a charge of +3 and 0 a run didn't finish or didn't settle.", "The study goes on without counting those runs of the defect, so none of the numbers below is settled. That leaves no calculated state at a charge of +3, though one there may be stable. It may lie far lower, so any formation energy below may be far too high, and any charge beyond those that were calculated is a guess. As the Fermi level rises through the gap, the defect's charge goes from 0 to −1. (0/−1) lies 0.89 eV above the valence-band top and 1.15 eV below the conduction-band bottom.", "At a charge of 0, with four unpaired electrons and 96% of the atoms' spin on one Mn, it has 4 O at 1.94 Å, where La had 4 O at 2.40 Å, and lies 1.1 Å off the site. At a charge of −1, with five unpaired electrons and 95% of the atoms' spin on one Mn, it has 4 O at 2.14 Å, where La had 4 O at 2.40 Å, and lies 0.7 Å off the site.", "Formation energy, not settled: 0.64 eV with the Fermi level in mid-gap (0.77 eV at the valence-band top and −0.39 eV at the conduction-band bottom), under the conditions of growth that favour the defect most, with chemical potentials, counted from the elements at 0 K, of −1.44 eV for Mn and −5.63 eV for La, in equilibrium with elemental Te, solid LaAgOSe from OQMD, solid LaAgOTe from OQMD, solid Ag₂Te from our own calculations, solid MnSe from the Materials Project and solid LaMnO₃ from the Materials Project. Where the energy is below zero, the defect would form until it had moved the Fermi level. These energies put the crystal 3 meV per atom above its competing phases of other formulas, which is within the functional's error, so it is taken as level with them, which narrows the chemical potentials' range or fixes them.", "At a charge of 0 the defect can capture an electron from the conduction-band bottom, which frees 1.15 eV. Its luminescence isn't settled, since its levels aren't, so these numbers are only for information. The atoms then move, by 3.7 amu^½ Å in mass-weighted distance, and give 1.21 eV to phonons, which is more than that, so it gives off no light. Of that relaxation, 0.17 eV is the correction for the cell's size, mostly for the ions' polarisation beyond it. The motion and its forces are only those within the cell. By the forces that set off that motion, the phonons' mean energy is 50 meV, and so the Huang–Rhys factor is 24. The two states' parabolas cross 0.00 eV up, which is the classical barrier to capture without light. Any error in HSE06's gap passes into these energies.", "At a charge of +3, +1, 0 and −1 at least one starting structure didn't settle, or rearranged the whole cell, and is left out. It didn't settle on every site, so a lower one may have been missed. Where Mn has a partly filled d or f shell, its levels are less sure, since r²SCAN misplaces such a shell."]}, "run_times": {"this_property": ["Our DFT code, r²SCAN single point (8 atoms, 64 k-points): 11 s on 4 vCPUs (AMD EPYC).", "Our DFT code, HSE06 single point with band energies (8 atoms, 64 k-points, bands at 1 k-point): 46 s on 16 vCPUs (AMD EPYC).", "Our DFT code, r²SCAN single point with band energies (8 atoms, 147 k-points, bands at 4 k-points): 12 s on 4 vCPUs (AMD EPYC).", "Our DFT code, r²SCAN DFPT Γ-point phonons, permittivity and Born charges with their ground state (8 atoms, 100 k-points, further k-points of its own for the field's response): 39 s on 16 vCPUs (AMD EPYC).", "pydefect, finite-size charge corrections, 37 runs: 2 to 3 s each on 4 vCPUs, summing to 85 s.", "Its runs, timed or not, include those on the perfect crystal, and any on an element, but not those behind its hull of competing phases."]}}